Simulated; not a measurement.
{"material": "amorphous Si₇₀N₃₀ at 2.268 g/cm³", "nominal_atomic_percent": {"N": 30.0, "Si": 70.0}, "how_its_cells_were_made": "Learned potentials (NEPs) cooled 6 melts of about 100 atoms (starting temperature 3100 to 3300 K) at 5.5 to 23 K/ps, at the stated density. Of several coolings of each, the amorphous one of lowest energy was annealed by the learned potential PET-MAD. The amorphous ones were 6 from NEP89. VASP, in r²SCAN+rVV10 without spin, then relaxed each glass's atoms at 0 K. Springs hindered gas molecules from forming while it was hot. The density is an input. So fast a quench leaves far more dangling bonds than a real film has, and the composition may really crystallise or unmix.", "cell": "Number 3 of 6. One cell's values scatter about the glass's.", "atoms_in_the_cell": {"N": 30, "Si": 70}, "structure": {"method": "A learned potential's quench, last relaxed in r²SCAN+rVV10 by our DFT code.", "cubic_cell_side_angstrom": 12.044, "positions_angstrom": {"N": [[1.44, 5.61, 1.73], [9.51, 9.52, 9.51], [7.72, 2.54, 9.59], [10.92, 3.99, 2.74], [8.34, 10.39, 2.28], [5.14, 8.59, 0.12], [7.86, 9.04, 11.66], [3.2, 6.08, 11.58], [5.18, 1.88, 1.55], [5.4, 3.15, 11.03], [2.47, 8.31, 1.08], [9.52, 11.84, 4.53], [3.59, 3.71, 1.19], [9.87, 0.99, 1.92], [9.5, 6.04, 1.56], [8.96, 11.49, 11.66], [10.13, 1.94, 11.1], [7.99, 4.62, 11.45], [6.78, 6.75, 0.77], [11.83, 7.58, 0.56], [10.36, 1.59, 6.61], [7.34, 0.81, 2.96], [11.54, 4.82, 0.06], [5.33, 10.42, 10.02], [10.61, 10.63, 7.04], [3.55, 10.91, 0.25], [9.68, 6.88, 11.02], [9.46, 0.28, 8.95], [7.62, 1.82, 0.29], [6.33, 11.3, 0.63]], "Si": [[5.86, 7.83, 1.82], [9.76, 5.26, 3.14], [0.24, 4.26, 10.6], [10.59, 6.89, 4.97], [0.46, 0.23, 9.25], [4.88, 8.92, 6.92], [10.69, 0.2, 7.71], [9.33, 1.91, 9.54], [11.89, 1.86, 10.91], [7.57, 4.34, 3.13], [1.07, 7.33, 1.67], [7.91, 5.43, 1.0], [2.55, 5.16, 10.13], [10.83, 9.35, 8.33], [5.11, 10.49, 5.14], [2.96, 10.18, 3.94], [9.46, 8.62, 11.02], [4.68, 5.03, 6.16], [5.97, 4.99, 8.16], [6.55, 0.93, 1.39], [9.23, 1.1, 0.27], [2.96, 1.65, 4.02], [5.7, 0.09, 7.06], [2.77, 7.8, 4.41], [7.15, 3.05, 11.16], [3.34, 7.82, 11.71], [4.08, 1.71, 8.06], [9.88, 3.03, 7.61], [3.08, 5.35, 1.17], [7.21, 9.43, 3.37], [0.32, 10.79, 1.59], [10.71, 4.96, 8.78], [4.56, 3.63, 9.52], [4.2, 6.6, 2.87], [10.92, 2.19, 2.97], [6.68, 10.74, 8.88], [0.97, 0.83, 0.67], [9.8, 1.49, 4.94], [11.43, 6.96, 7.5], [1.16, 2.26, 2.48], [6.27, 2.12, 6.08], [3.0, 0.45, 11.59], [2.37, 8.67, 9.71], [2.78, 0.17, 9.2], [6.99, 6.9, 9.16], [5.42, 4.88, 3.89], [2.56, 10.06, 1.5], [1.87, 6.81, 8.3], [6.63, 7.81, 11.42], [3.46, 7.04, 6.52], [10.67, 6.32, 0.3], [4.32, 2.47, 0.17], [8.76, 5.64, 10.17], [7.49, 3.21, 7.93], [8.84, 11.95, 2.93], [3.95, 10.15, 8.88], [3.87, 2.78, 5.98], [0.39, 10.29, 3.97], [7.16, 8.7, 7.54], [7.89, 10.5, 0.57], [4.33, 2.97, 2.67], [10.32, 10.46, 5.28], [11.44, 9.23, 0.04], [0.4, 9.94, 9.99], [5.12, 10.42, 11.77], [8.74, 8.61, 5.23], [0.26, 4.3, 1.62], [8.76, 11.08, 9.91], [0.47, 7.94, 3.85], [7.61, 2.16, 4.1]]}}, "density": {"method": "It's an input.", "g_per_cm3": 2.27}, "pressure": {"method": "The static pressure at that density, in r²SCAN+rVV10 by our DFT code.", "known_error": "It was within 1.5 GPa of VASP's in 19 films. It depends on the quench, and isn't a prediction of a deposited film's stress.", "gpa": -6.3}, "thermal_conductivity": {"method": "Calculated by the harmonic theory of Allen and Feldman, in r²SCAN+rVV10 without spin, by our plane-wave PAW DFT code. That relaxed the cell's atoms again at its volume, to 0.003 eV/Å, and found its force constants by perturbation theory, at 500 eV and the k-point (¼, ¼, ¼). They were interpolated to 4×4×4 wavevectors, with the long-ranged forces of the Born charges. A mode's diffusivity sums its couplings to the others by the heat flux, and we gave that sum's delta function a Gaussian's standard deviation of 1.3 meV, which is four spacings of the lower half of the modes. The modes have Bose–Einstein statistics, and the structure is frozen at every temperature. Anharmonicity, the long free paths of sound waves, any electrons' heat and a film's interfaces are left out.", "known_error": "It failed its check, and can read far too low. For 17 films of silicon nitride, silicon and carbon at room temperature, it gave a median 0.7 of the measured value, and 0.4 to 1.0 for eight in ten. It told them apart no better than one constant does. Hydrogenated silicon came out at a third of the measured value, and a bulk diamond-like carbon at under a tenth. Three carbon films read 0.8 to 1.5 at room temperature, and 0.4 to 0.9 at 100 K.", "cautions": ["Some of these results are doubtful; see the notes after them."], "at_300_k_w_per_m_k": 0.787, "along_x_y_and_z_at_300_k_w_per_m_k": [0.752, 0.825, 0.785], "by_temperature_w_per_m_k": {"100 K": 0.414, "150 K": 0.578, "200 K": 0.68, "250 K": 0.744, "300 K": 0.787, "400 K": 0.838, "500 K": 0.866, "600 K": 0.882}, "notes_on_the_results": {"cautions": ["In this cell, halving or doubling the Gaussian changes the value at 100 K by 18%."]}}, "dielectric_response": {"method": "Perturbation theory in r²SCAN+rVV10 by our DFT code, on a shifted 2×2×2 mesh, with the ions' part from the harmonic modes at Γ. One soft mode can dominate that part in a cell.", "known_error": "These weren't checked against measurements, and defect levels in a quenched cell's gap can inflate them. In 16 cells the electronic constant was a median 7% above that of a method in VASP, and the static one 11%.", "electronic_dielectric_constant": 9.67, "static_dielectric_constant": 12.2, "mean_born_charges_e": {"N": -3.18, "Si": 1.36}}, "notes_on_the_results": {"remarks": ["The cells that count have small voids, as 2% of their volume lies over 2.5 Å from any atom."]}, "run_times": ["r²SCAN+rVV10 relaxation, perturbation theory with a field and Allen–Feldman sums in our DFT code (100 atoms): 903 s on 16 vCPUs (AMD EPYC)."]}